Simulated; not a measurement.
{"formula": "WMoSe4", "space_group": "P-6m2", "property": "large polarons", "method": {"name": "r²SCAN+rVV10, by Fröhlich's model and Feynman's solution of it, from the band masses, the Born charges and the vibrations at Γ, with the response to a field in r²SCAN", "program": "dft", "known_error": "In our tests on six simple semiconductors and halides, the electrons' coupling lay within 20% of the value that follows from measurements in five (listed by Devreese, arXiv:cond-mat/0004497) and was half of it in CuCl (whose measured phonon we took from memory), and holes, edges of d or f bands and compounds of Pb, Bi or Po weren't tested."}, "notes": ["Spin–orbit coupling is left out. Where the edge is made of the p, d or f levels of W or Se, it can change a mass severalfold, and the other values change with the mass.", "Masses are in electron masses, at the polar phonons' energy from each band edge, and α is the Fröhlich coupling. The model leaves out short-range forces, which can trap a carrier whatever its α.", "Here k is in the reciprocal vectors of the cell that is given."], "caution": "Some of these results are doubtful; see the notes after them.", "values": {"electron_frohlich_coupling": 0.02, "electron_polaron_binding_meV": 0.71, "electron_polaron_mass_m_e": 0.56, "hole_frohlich_coupling": 0.026, "hole_polaron_binding_meV": 0.9, "hole_polaron_mass_m_e": 0.9, "mean_longitudinal_polar_phonon_meV": 35}, "structure": {"cell": {"a": 3.302, "c": 13.122}, "sites": [["W", "1a", 0, 0, 0], ["Mo", "1d", "1/3", "2/3", 0.5], ["Se", "2g", 0, 0, 0.3736], ["Se", "2h", "1/3", "2/3", 0.1269]], "relaxed_in": "r²SCAN+rVV10", "starting_structure": "a calculated one from the Alexandria database"}, "ground_state": {"method": "r²SCAN+rVV10", "program": "dft", "energy_above_hull_meV_per_atom": 1, "magnetic_order": "none"}, "notes_on_the_results": {"notes": ["ε∞ is 12.30 and ε₀ is 12.5, and 1/ε∞ − 1/ε₀, as a mean over directions, is 0.00136. The longitudinal polar modes that screen most lie between 31 and 38 meV.", "Electrons, at a point near k = (0.18, 0.18, 0): the conductivity mass is 0.56, and α uses ⟨√m⟩² = 0.56. Summed over the polar modes, α is 0.02, and with a mean phonon of 35 meV the length √(ħ/2mω) is 14.0 Å. The polaron is bound by 0.71 meV, and its mass is 0.56. Another valley at K, 0.08 eV further from the gap, is left out.", "Holes, at Γ: the conductivity mass is 0.89, and α uses ⟨√m⟩² = 0.90. Summed over the polar modes, α is 0.03, and with a mean phonon of 35 meV the length √(ħ/2mω) is 11.0 Å. The polaron is bound by 0.90 meV, and its mass is 0.90.", "With so narrow a calculated gap, ε∞ and a light band's mass can be far off, and the polarons' values with them.", "The remaining notes are on the crystal's structure and ground state.", "At its size, the gap in r²SCAN+rVV10 is typically 20 to 40% too narrow, by our tests, and can be under half the real one."]}, "run_times": {"this_property": ["r²SCAN+rVV10 finite-difference Γ-point phonons with their ground state (6 atoms, 300 k-points): 36 s on 16 vCPUs (AMD EPYC).", "r²SCAN DFPT permittivity and Born charges with their ground state (6 atoms, 300 k-points, 300-point k-mesh for the density and further k-points of its own for the field's response): 19 s on 16 vCPUs (AMD EPYC).", "r²SCAN+rVV10 single point with band energies, 4 runs (6 atoms, 98 k-points): from 5 s (bands at 5 k-points) to 11 s (bands at 42 k-points) on 4 vCPUs (AMD EPYC), summing to 33 s.", "Together these used 17 vCPU-minutes."]}}